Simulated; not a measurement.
{"formula": "LaYSbTe", "space_group": "R3m", "property": "relaxed structure and formation energy", "method": {"name": "r²SCAN+rVV10", "program": "dft"}, "notes": ["A learned potential took the relaxation's first steps, and DFT finished it. No distortion of lower symmetry was looked for, except any that an order of spins or orbitals brings, so the crystal may be unstable against one.", "The values with spin–orbit coupling rest on a further run, with no atom moved. All the others leave it out.", "The hull is built from a list of measured and predicted phases of these elements, in the same method. Most of those were relaxed by a learned potential and then loosely by DFT, which in a few left the potential's cell as it was.", "In our tests the cohesive energies of 22 transition metals missed by 0.4 eV per atom on average, and a compound carries its elements' errors in proportion.", "The states at the Fermi level are averaged over about 0.1 eV.", "Our list of phases has no other structure of this formula, so none was compared."], "values": {"formation_energy_eV_per_atom": -1.626, "energy_above_hull_meV_per_atom": 13, "cohesive_energy_eV_per_atom": 5.09, "band_gap_eV": 0.0, "states_at_fermi_level_per_eV_per_atom": 0.42, "unenhanced_sommerfeld_coefficient_mJ_per_K2_per_mol_of_atoms": 0.98, "density_g_per_cm3": 6.25, "volume_Å3_per_atom": 31.72, "magnetic_order": "none", "formation_energy_with_spin_orbit_eV_per_atom": -1.623, "band_gap_with_spin_orbit_eV": 0.0, "states_at_fermi_level_with_spin_orbit_per_eV_per_atom": 0.42, "dimensions_of_bonding": 3, "is_polar": true, "nearest_neighbours_Å": {"Y–Sb": 3.06, "Y–Te": 3.14, "La–Sb": 3.19}, "neighbours": {"La": "3 Sb at 3.19 Å and 3 Te at 3.27 Å", "Y": "3 Sb at 3.06 Å and 3 Te at 3.14 Å", "Sb": "3 Y at 3.06 Å and 3 La at 3.19 Å", "Te": "3 Y at 3.14 Å and 3 La at 3.27 Å [TeY₃La₃ octahedron]"}, "lowest_mixture_of_other_formulas": [{"formula": "La6SbTe5", "space_group": "C2/m", "share_of_atoms": 0.5, "formation_energy_eV_per_atom": -1.808, "structure_is_from": "Alexandria"}, {"formula": "Y6Sb5Te", "space_group": "C2/m", "share_of_atoms": 0.5, "formation_energy_eV_per_atom": -1.47, "structure_is_from": "Alexandria"}], "energy_above_that_mixture_meV_per_atom": 13}, "structure": {"cell": {"a": 4.472, "c": 21.979}, "sites": [["La", "3a", 0, 0, 0], ["Y", "3a", 0, 0, 0.4935], ["Sb", "3a", 0, 0, 0.7517], ["Te", "3a", 0, 0, 0.2417]], "relaxed_in": "r²SCAN+rVV10", "before_relaxation": {"source": "a calculated one from the Alexandria database", "space_group": "R3m", "cell": {"a": 4.492, "c": 22.038}, "sites": [["La", "3a", 0, 0, 0], ["Y", "3a", 0, 0, 0.4935], ["Sb", "3a", 0, 0, 0.7515], ["Te", "3a", 0, 0, 0.242]]}}, "notes_on_the_results": {"notes": ["Through its 3 Te, La shares edges with 3 Y, and corners with 6 La (La–Te–La 86°) and 3 Y. Through its 3 Te, Y shares edges with 3 La, and corners with 3 La and 6 Y (Y–Te–Y 91°). That count leaves out Sb.", "The formation energy is relative to double hcp La, hcp Y (ferromagnetic in r²SCAN+rVV10, unlike the real metal; the moments lower that metal by about 40 meV per Y atom), rhombohedral Sb and trigonal Te.", "No lower state came from starting with parallel or opposed spins."], "on_the_method": {"known_error": "On compounds with a large volume per atom in our tests, it missed measured formation enthalpies by 0.06 eV per atom and volumes by 1.7% on average. Its competing phases and elements may have used any of our builds. Put on one zero, their energies agreed within 0.13 meV per atom in nine of ten, but about one magnetic run in fifty ended in another state."}}, "run_times": {"relaxation_and_ground_state": ["The learned potential PET-MAD, first guess at the structure, which DFT may not use (4 atoms): 10 s on 4 vCPUs (AMD EPYC).", "r²SCAN+rVV10 single point, 6 runs: from 5 s (4 atoms, 75 k-points, spin-polarised) to 21 s (8 atoms, 128 k-points, spin-polarised, light settings) on 4 vCPUs (AMD EPYC), summing to 71 s.", "r²SCAN+rVV10 single point, 2 runs (8 atoms, 128 k-points, spin-polarised, light settings): 13 to 14 s each on 16 vCPUs (AMD EPYC).", "r²SCAN+rVV10 relaxation (4 atoms, 338 k-points, 5 steps): 9 s on 4 vCPUs (AMD EPYC).", "r²SCAN+rVV10 relaxation (4 atoms, 1,728 k-points, 5 steps): 15 s on 16 vCPUs (AMD EPYC).", "r²SCAN+rVV10 single point with band energies (4 atoms, 392 k-points, bands at 180 k-points): 24 s on 4 vCPUs (AMD EPYC).", "r²SCAN+rVV10 single point with density of states (4 atoms, 1,323 k-points): 9 s on 16 vCPUs (AMD EPYC).", "r²SCAN+rVV10+SOC single point with density of states (4 atoms, 1,323 k-points): 25 s on 16 vCPUs (AMD EPYC).", "Together these used 28 vCPU-minutes."]}}